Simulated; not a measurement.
{"formula": "KNiUSe3", "space_group": "Cmcm", "property": "magnetic ground state among collinear orders", "method": {"name": "r²SCAN+rVV10", "program": "dft", "known_error": "On compounds of Ce, Yb and the actinides in our tests, it told rightly whether a magnet has a net moment or is an antiferromagnet in 29 of 41, and gave moments to 30 of 43 that have no magnetic order. Its competing phases and elements may have used any of our builds. Put on one zero, their energies agreed within 0.13 meV per atom in nine of ten, but about one magnetic run in fifty ended in another state."}, "notes": ["The moments are spins alone, and a site's is that within a sphere whose radius is about 0.4 of its atom's shortest bond.", "A label such as Se1 counts that element's sites, in the structure's order.", "The values with spin–orbit coupling rest on a further run, with no atom moved and the spins started along c. All the others leave it out. A small change in an actinide's spin doesn't show that the coupling matters little.", "The polarisation is averaged over about 0.1 eV.", "A partly filled 5f shell has several states in r²SCAN, and a calculation can end in one that is up to 0.1 eV per atom above the lowest, with another gap and another ranking of the magnetic orders.", "The moments on uranium are the spins alone, without the orbital moment, which opposes the spin and is usually as large or larger. The real moments on uranium, and their order, may be quite different, or they may vanish.", "Without a U, r²SCAN+rVV10 can turn an insulating sulfide or selenide with moments into a metal, as r²SCAN did GaV₄S₈ in our tests, though most such metals had no gap in HSE06 either.", "r²SCAN+rVV10 can give a metal moments that are too large, or that the real one lacks, and can choose the wrong order."], "caution": "Some of these results are doubtful; see the notes after them.", "values": {"magnetic_order": "ferrimagnetic", "kind_of_order_is_decided_in_this_method": false, "net_moment_μB_per_formula_unit": 1.0, "magnetisation_T": 0.077, "site_moments_μB": {"Ni": -0.83, "U": 1.94, "Se1": -0.1, "Se2": -0.08}, "spin_polarisation_at_fermi_level_percent": 100, "whole_band_gap_of_the_insulating_spin_eV": 1.5, "with_spin_orbit": {"sizes_of_spin_moments_μB": {"Ni": 0.78, "U": 1.77}, "net_spin_moment_μB_per_formula_unit": 0.91}, "without_it_on_the_same_k_points": {"sizes_of_spin_moments_μB": {"Ni": 0.82, "U": 1.94}, "net_spin_moment_μB_per_formula_unit": 1.0}, "list_of_orders": [{"order": "spins opposed in all of the Ni–U pairs at 3.35 Å, none of the U–U pairs at 4.00 Å, none at 5.30 Å, none of the Ni–Ni pairs at 5.38 Å and none of the Ni–U pairs at 7.21 Å", "energy_meV_per_magnetic_atom": -0.4}, {"order": "the ground state's order (spins opposed in all of the Ni–U pairs at 3.35 Å, none of the U–U pairs at 4.00 Å, none at 5.30 Å, none of the Ni–Ni pairs at 5.38 Å and all of the Ni–U pairs at 7.21 Å)", "energy_meV_per_magnetic_atom": 0}, {"order": "spins opposed in half of the Ni–U pairs at 3.35 Å, none of the U–U pairs at 4.00 Å, all at 5.30 Å, none of the Ni–Ni pairs at 5.38 Å and half of the Ni–U pairs at 7.21 Å", "energy_meV_per_magnetic_atom": 32}]}, "structure": {"cell": {"a": 4.004, "b": 14.327, "c": 10.598}, "sites": [["K", "4c", 0, 0.2569, 0.25], ["Ni", "4c", 0, 0.532, 0.25], ["U", "4a", 0, 0, 0], ["Se", "4c", 0, 0.9379, 0.25], ["Se", "8f", 0, 0.3698, 0.567]], "relaxed_in": "r²SCAN+rVV10", "starting_structure": "a calculated one from the Open Quantum Materials Database"}, "ground_state": {"method": "r²SCAN+rVV10", "program": "dft", "energy_above_hull_meV_per_atom": 0}, "notes_on_the_results": {"notes": ["By their coarse meshes of k-points, the list's energies can be several meV off.", "The magnetic order is undecided, since the lowest states are too close to rank with confidence. One of them has opposed spins and no net moment, and the values are for another. Spins are opposed in all of the Ni–U pairs at 3.35 Å and in none of the Ni–Ni pairs at 4.00 Å. The pairs that Se bridges at over 140° are U–Se–U at 5.30 Å (143°), all parallel.", "No state is clearly lower than this one, of those found from 14 collinear starts. The list's distances and energies, per Ni or U atom, are from rougher runs with fewer k-points, on the structure relaxed from parallel spins. With the two compared states relaxed and with the full k-points, the lowest of them lies 0.2 meV per Ni or U atom below this state, which is too little to count. Some spins of a parallel start turned over by themselves, so there is no relaxed parallel state to compare with. The list leaves out further states, from +40 up.", "It is a half-metal, with its gap in the minority spin. r²SCAN puts the filled 5f levels of uranium too high and the empty ones too low, which can close a gap, and then makes its magnetic order and spin polarisation unreliable."]}}